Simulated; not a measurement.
{"formula": "Cu2CrSe4", "space_group": "I-42m", "property": "dielectric response", "method": {"name": "r²SCAN perturbation theory for the field, and r²SCAN+rVV10 finite displacements for the vibrations, at 0 K", "program": "dft", "known_error": "In our tests against measurements, in r²SCAN, electronic permittivities over 5, in transition metals' compounds, were typically 16% too high (12 crystals), and static ones under 20 in those compounds were 13% off (10, mostly measured at room temperature)."}, "notes": ["Our six compounds of Cu had electronic permittivities 15 to 38% too high.", "The indices and the reflectance, at normal incidence, hold well below the gap and above the vibrations, and the polarisability is by Clausius and Mossotti's relation. A single permittivity is a mean over directions, and the single index and the reflectance follow from the mean electronic permittivity. The principal indices are listed lowest first, and the birefringence is their spread.", "Tensors have x along a and y in the plane of a and b, and a Born tensor is that of the atom at its site's listed position, with a row for each direction of the field.", "The listed frequencies are harmonic, at Γ and transverse, with each degenerate set given once. Stability away from Γ wasn't calculated.", "The static permittivity is for a cell that keeps its shape, so it leaves out any part from a piezoelectric strain.", "The remaining notes are on the crystal's structure and ground state.", "r²SCAN+rVV10 puts Cu's and Ag's filled d levels too high, so such a compound's gap is typically 0.6 to 1.1 eV too narrow, and can close."], "caution": "Some of these results are doubtful; see the notes after them.", "values": {"static_permittivity": 11.7, "electronic_permittivity": 11.0, "ionic_permittivity": 0.68, "refractive_index": 3.32, "principal_refractive_indices": [3.055, 3.45, 3.45], "birefringence": 0.395, "reflectance_below_the_gap": 0.289, "electronic_polarisability_Å3_per_formula_unit": 28.1, "static_permittivity_tensor": [[12.8, 0, 0], [0, 12.8, 0], [0, 0, 9.63]], "electronic_permittivity_tensor": [[11.9, 0, 0], [0, 11.9, 0], [0, 0, 9.33]], "born_charges_e": [{"site": "Cu", "mean": 0.08, "tensor": [[0.23, 0, 0], [0, -0.2, 0], [0, 0, 0.21]]}, {"site": "Cr", "mean": 1.49, "tensor": [[1.61, 0, 0], [0, 1.61, 0], [0, 0, 1.25]]}, {"site": "Se", "mean": -0.41, "tensor": [[-0.41, -0.69, -1.16], [-0.69, -0.41, -1.16], [-0.5, -0.5, -0.42]]}], "infrared_active_frequencies_cm-1": [72, 114, 156, 191, 202, 225, 370, 374], "permittivity_that_each_adds": [0.1, 0.05, 0.23, 0.07, 0.0, 0.01, 0.05, 0.17], "other_optical_frequencies_cm-1": [80, 146, 198, 223, 249], "highest_polar_longitudinal_frequency_cm-1": 378}, "structure": {"cell": {"a": 5.379, "c": 10.548}, "sites": [["Cu", "4c", 0, 0.5, 0], ["Cr", "2a", 0, 0, 0], ["Se", "8i", 0.2344, 0.2344, 0.132]], "relaxed_in": "r²SCAN+rVV10", "starting_structure": "a guess, made by putting other elements into another crystal's structure, and relaxing or resizing it with learned potentials"}, "ground_state": {"method": "r²SCAN+rVV10", "program": "dft", "energy_above_hull_meV_per_atom": 144, "magnetic_order": "none"}, "notes_on_the_results": {"notes": ["The least direct gap is only 0.48 eV in r²SCAN+rVV10, whose gaps are usually too narrow, so the electronic permittivity and the figures that grow with it may be too large. In our tests r²SCAN's ε∞ was 7% above measurement in GaAs, but 29% in Cu₂O, whose band edge has d states.", "Of the 0.68 that the ions add to the mean permittivity, 0.23 comes from the vibration at 156 cm⁻¹ (kinetic energy 60% Se and 37% Cu), 0.17 from that at 374 cm⁻¹ (75% Cr and 20% Se) and 0.10 from that at 72 cm⁻¹ (69% Se and 30% Cu). The polar vibrations' mean frequency, weighted by what each adds and taken over inverse squares, is 136 cm⁻¹.", "The lowest optical vibration's kinetic energy is 69% Se and 30% Cu, and the highest one's 75% Cr and 20% Se.", "With so narrow a gap the electronic permittivity can be far off."]}, "run_times": {"this_property": ["r²SCAN+rVV10 finite-difference Γ-point phonons with their ground state (7 atoms, 245 k-points): 87 s on 16 vCPUs (Intel Xeon).", "r²SCAN DFPT permittivity and Born charges with their ground state (7 atoms, 245 k-points, further k-points of its own for the field's response): 36 s on 16 vCPUs (AMD EPYC).", "Together these used 33 vCPU-minutes."]}}